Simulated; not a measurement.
{"formula": "SrPdPt2Ga4", "space_group": "R-3m", "property": "electric field gradients and quadrupole couplings", "method": {"name": "r²SCAN", "program": "our DFT code", "known_error": "These runs use's own PAW data, which differ from the ground state's."}, "notes": ["The gradients are for atoms at rest. Vzz is the tensor's principal value of largest size. A coupling is the size of eQVzz/h, for the isotope's tabulated quadrupole moment Q (Stone, IAEA, INDC(NDS)-0833, 2021). A site's number counts its element's sites in the structure's order.", "Spin–orbit coupling is left out, which can move the gradients at and beside Pt. In our tests it moved some heavy elements' by next to nothing, and Bi's in Bi₂Se₃ by over half.", "We haven't compared a gradient at Pt with measurement, so the known error doesn't cover it."], "caution": "Some of these results are doubtful; see the notes after them.", "values": {"sites": {"Sr": {"Vzz_1e21_V_per_m2": 1.17, "asymmetry": 0.0, "isotope": "87Sr", "quadrupole_coupling_size_MHz": 8.6, "highest_NQR_line_MHz": 1.43}, "Pd": {"Vzz_1e21_V_per_m2": -0.29, "asymmetry": 0.0, "isotope": "105Pd", "quadrupole_coupling_size_MHz": 4.67, "highest_NQR_line_MHz": 1.4}, "Pt": {"Vzz_1e21_V_per_m2": 3.43, "asymmetry": 0.0, "Vzz_axis": "along c (towards a neighbouring Ga)"}, "Ga1": {"Vzz_1e21_V_per_m2": 6.67, "asymmetry": 0.0, "isotope": "69Ga", "quadrupole_coupling_size_MHz": 27.6, "highest_NQR_line_MHz": 13.8}, "Ga2": {"Vzz_1e21_V_per_m2": -1.28, "asymmetry": 0.0, "isotope": "69Ga", "quadrupole_coupling_size_MHz": 5.28, "highest_NQR_line_MHz": 2.64}}}, "structure": {"cell": {"a": 4.284, "c": 28.109}, "sites": [["Sr", "3a", 0, 0, 0], ["Pd", "3b", 0, 0, 0.5], ["Pt", "6c", 0, 0, 0.2301], ["Ga", "6c", 0, 0, 0.1325], ["Ga", "6c", 0, 0, 0.4058]], "relaxed_in": "r²SCAN", "starting_structure": "a calculated one from the Alexandria database"}, "ground_state": {"method": "r²SCAN", "program": "our DFT code", "energy_above_hull_meV_per_atom": 105, "magnetic_order": "none"}, "notes_on_the_results": {"notes": ["By Löwdin's projections in our DFT code, Pt's d orbitals hold 9.01 electrons, and dxy + dx²−y² − (dxz + dyz)/2 − dz² is −0.07, with z along the axis of Vzz. These counts move charge from anions to cations, so they compare only between sites with like neighbours, and to about 0.03 electron. A positive imbalance makes Vzz more positive, but uneven p orbitals, which aren't counted, often outweigh it.", "The gradient at Pd and Pt is what is left of large parts that cancel. In our repeats of gradients over 0.3 × 10²¹ V/m² that passed our other checks, our DFT code's and VASP's sizes differed by over a quarter at 3 of 36 sites of Pd.", "At Sr, Pd, Ga1 and Ga2, a coarser mesh of k-points may change the gradient by up to a quarter, or by 0.04 × 10²¹ V/m² where it is small."]}, "run_times": {"this_property": ["Our DFT code, r²SCAN single point with electric field gradients (8 atoms, 3,200 k-points): 1.7 min on 4 vCPUs (Intel Xeon).", "Our DFT code, r²SCAN single point with electric field gradients on a coarser k-mesh as a check (8 atoms, 1,350 k-points): 56 s on 4 vCPUs (Intel Xeon).", "Our DFT code, r²SCAN single point (8 atoms, 722 k-points): 56 s on 4 vCPUs (Intel Xeon).", "Together these used 14 vCPU-minutes."]}}